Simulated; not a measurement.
{"formula": "Cu3ScS3", "space_group": "R-3", "property": "Bader charges", "method": {"name": "r²SCAN, with Bader's analysis of the density", "program": "our DFT code", "known_error": "In our tests on over 100 crystals, our DFT code's and VASP's mean charges of an element differed by 0.01 e in the median, and by about 0.3 e at most, in perchlorates, where our DFT code's match a calculation with all the electrons."}, "notes": ["A Bader charge is not an oxidation state: in a salt it's usually smaller, and in an alloy it also counts how the atoms share the space.", "Our own script averages the atoms' charges, and gives any maximum of the density on a bond between two like atoms of a non-metal or metalloid to those atoms.", "The remaining notes are on the crystal's structure and ground state.", "r²SCAN puts Cu's and Ag's filled d levels too high, so such a compound's gap is typically 0.6 to 1.1 eV too narrow, and can close."], "structure": {"cell": {"a": 6.534, "c": 18.449}, "sites": [["Cu", "18f", 0.0001, 0.335, 0.1239], ["Sc", "6c", 0, 0, 0.3337], ["S", "18f", 0.0014, 0.3388, 0.9204]], "relaxed_in": "r²SCAN", "starting_structure": "a calculated one from the Materials Project"}, "values": {"mean_charges_e": {"Cu": 0.5, "Sc": 1.8, "S": -1.1}, "mean_basin_volumes_Å3": {"Cu": 12.3, "Sc": 10.2, "S": 22.2}}, "ground_state": {"method": "r²SCAN", "program": "our DFT code", "energy_above_hull_meV_per_atom": 10, "magnetic_order": "none"}, "run_times": {"this_property": ["Our DFT code, r²SCAN single point with Bader charges (14 atoms, 196 k-points): 30 s on 4 vCPUs (AMD EPYC)."]}}